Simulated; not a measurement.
{"material": "amorphous Al₂SiO₅", "defect": "Y in place of Al", "method": "These results are calculated by density functional theory, in the hybrid HSE06 unless a key names another functional. The film is modelled by 6 periodic cells, with no surface, which were chosen from 8 for a low energy, a wide gap and few dangling bonds. First the learned potential PET-MAD-S 1.6 quenched them from the melt at about 70 K/ps, with springs to keep hot anions from pairing. r²SCAN then aged each by keeping whichever of over 100 local disturbances lowered it, and r²SCAN+rVV10 relaxed it to zero stress. Plain r²SCAN then relaxed its atoms once more. Each site is a random Al atom of a cell. The film only relaxes about the defect, and isn't melted or annealed with it, so an impurity that was there during growth may be bonded otherwise. Our plane-wave PAW DFT code relaxed each charge at fixed volume and spin, first in r²SCAN (500 eV) from distorted starts and from the neighbouring charges' structures, and then in HSE06 (450 eV) from the best of those, at the k-point (¼, ¼, ¼), with Γ too for the band edges. Spin–orbit coupling and zero-point motion are left out. Charged cells have Kumagai and Oba's correction, and vertical levels that of Gake et al., both in our own code, with the film's dielectric constants from perturbation theory in r²SCAN, at Γ in one to three of its cells.", "known_error": "In our tests, mostly on vacancies, H and main-group guests in oxides and nitrides, a site's thermodynamic level in HSE06 moved by 0.05 eV in VASP at the same structures (root mean square), by 0.2 in a cell four times as large, and by 0.2 with 60% more starts, which moved a mean of six sites by 0.1. Most hardly moved, and a few by 1 eV or more. Those starts moved HSE06's vertical levels by 0.4 eV, and formation energies in both HSE06 and r²SCAN by 0.2, apart from two sites in Si₃N₄. Where we compared them, HSE06's gaps of such cells lay from about 1.5 eV under measured ones (SiO₂ and AlN) to about 1 over (Nb₂O₅), so whether a level near an edge is in a real film's gap isn't settled.", "check_against_measurements": "In HSE06, eleven vertical levels in amorphous oxides were 0.9 eV from measured absorption, photoemission and detrapping energies (root mean square), which misses our bar of 0.6, though an absorption also has the attraction that these leave out. The error in a change was 1.2 eV, against 2.1 for predicting none. HSE06's thermodynamic levels in two silicate glasses failed against redox potentials in melts: under 80% of pairs were in order, and changes were worse than predicting none. A melt compensates each charge and these cells don't, and the errors follow the defect's charge, by about 1 eV for each unit.", "warnings": ["Some of these results are doubtful; see the notes after them."], "definitions": "A level is the Fermi level at which two relaxed charges are equal in energy, whatever barrier lies between them. A vertical level keeps the atoms of its first charge, and has no attraction between electron and hole. Each method's edges are its own highest filled and lowest empty levels of the same cell with nothing added. They can be tail states, and they and the film's own traps can lie on the miscoordinated atoms that a fast quench leaves. U is the level at which a charge gains an electron less that at which it loses one. It is given only at sites where every carrier is on or beside the defect, and the spin on the Y changes in both steps with no bond between anions made or broken, so its mean needn't be the difference of the mean levels. A carrier counts as spread if under about half of it lies in a sphere of 15 atoms' volume. So small a cell can't hold a shallow, hydrogen-like state. A state with no unpaired electron is spin-restricted. Each method has its own state of each charge, which is the lowest that it found, except that one with a spread carrier has to be 0.7 eV lower to count, and one with a carrier trapped elsewhere 0.5 eV. Charges that weren't tried can be lower, as the film itself can trap further carriers. A bond is any contact within 0.45 Å of the covalent radii's sum that no third atom bridges at over 80°. Formation energies have the Fermi level at the method's own valence edge, and exchange atoms with hcp Y and fcc Al. They leave out what the glass itself gained, where undoing the defect shows a gain. If the Y held all the change, its formal valence would be the charge plus 3. An atom's spin or share is that in its Voronoi cell.", "charges_tried": ["+1", "0", "−1"], "site": "6 of 6", "place_angstrom": [2.16, 4.86, 0.36], "bonds_of_the_Al_that_was_there_in_r2scan": "O at 1.82, O at 1.85, O at 1.86, O at 1.87, O at 1.88 Å", "the_host_cells_atoms_by_number_of_bonds_in_r2scan": {"Al": {"4": 16, "5": 12}, "O": {"2": 30, "3": 40}, "Si": {"4": 14}}, "structure_before_relaxing_made_from_the_r2scan_host": {"lattice_angstrom": [[10.756, -0.027, -0.294], [-0.025, 11.6, -0.233], [-0.302, -0.238, 11.063]], "positions_angstrom": {"Al1": [3.7, 5.44, 9.63], "Al2": [6.23, 11.25, 5.33], "Al3": [1.6, 9.46, 2.93], "Al4": [10.2, 5.68, 7.86], "Al5": [1.47, 8.46, 7.43], "Al6": [0.37, 2.88, 9.09], "Al7": [8.28, 5.24, 5.98], "Al8": [6.31, 8.05, 1.37], "Al9": [10.16, 1.67, 4.22], "Al10": [3.55, 9.55, 9.63], "Al11": [0.6, 6.33, 2.18], "Al12": [4.52, 2.44, 5.74], "Al13": [3.62, 1.54, 2.77], "Al14": [4.08, 5.71, 5.46], "Al15": [8.96, 6.62, -0.29], "Al16": [0.92, 7.25, 9.82], "Al17": [1.61, 6.89, 4.69], "Al18": [8.89, 1.44, 1.36], "Al19": [6.4, 11.24, 2.11], "Al20": [2.3, 0.08, 4.79], "Al21": [10.54, 3.34, 0.12], "Al22": [7.59, 9.15, 4.2], "Al23": [10.59, 11.25, 8.12], "Al24": [3.98, 10.25, 1.8], "Al25": [8.38, 6.52, 2.61], "Al26": [1.57, 1.5, 6.78], "Al27": [7.94, 3.71, 8.82], "O28": [10.15, 5.16, 5.93], "O29": [2.06, 5.95, 10.19], "O30": [6.15, 1.55, 5.4], "O31": [7.86, 4.78, 10.47], "O32": [4.34, 1.95, 10.14], "O33": [0.55, 1.34, 8.21], "O34": [8.7, 1.38, 5.02], "O35": [0.85, 1.13, 5.23], "O36": [7.33, 5.46, 1.78], "O37": [0.73, 4.38, 8.18], "O38": [0.91, 10.24, 4.43], "O39": [10.05, 0.82, 2.66], "O40": [5.68, 9.67, 1.6], "O41": [4.01, 2.84, 1.74], "O42": [4.5, 1.97, 7.45], "O43": [2.85, 10.75, 3.15], "O44": [10.93, 9.98, 6.81], "O45": [7.53, 3.79, 5.47], "O46": [6.48, 8.93, 5.52], "O47": [2.91, 9.05, 6.61], "O48": [7.57, 0.45, 1.4], "O49": [0.72, 5.58, 3.87], "O50": [8.55, 4.98, 7.77], "O51": [9.98, 6.33, 9.64], "O52": [4.97, 8.73, 10.13], "O53": [4.62, 10.82, 5.7], "O54": [7.49, 8.03, 2.77], "O55": [8.89, 5.62, 3.96], "O56": [4.78, 0.3, 2.25], "O57": [3.07, 10.34, 0.15], "O58": [0.81, 10.67, 1.45], "O59": [1.17, 3.09, 10.63], "O60": [0.91, 8.56, 0.13], "O61": [3.37, 6.75, 4.04], "O62": [2.13, 3.08, 6.52], "O63": [3.39, 4.72, 8.12], "O64": [10.51, 1.47, 0.44], "O65": [7.72, 6.84, 6.01], "O66": [2.46, 0.01, 6.62], "O67": [9.64, 6.78, 1.37], "O68": [3.65, 4.31, 11.01], "O69": [7.4, 7.72, -0.21], "O70": [4.5, 4.09, 5.25], "O71": [9.25, 9.3, 4.67], "O72": [5.19, 6.23, 9.57], "O73": [7.98, 2.1, 7.43], "O74": [9.51, 3.05, 9.51], "O75": [3.52, 1.48, 4.55], "O76": [1.89, 1.41, 2.39], "O77": [8.84, 3.21, 1.08], "O78": [2.42, 6.11, 1.73], "O79": [3.88, 10.71, 8.41], "O80": [5.09, 6.79, 6.32], "O81": [6.61, 7.99, 8.13], "O82": [2.16, 8.56, 9.12], "O83": [0.73, 8.02, 5.75], "O84": [0.52, 7.11, 8.06], "O85": [2.28, 5.75, 6.07], "O86": [10.27, 3.33, 3.86], "O87": [9.01, 0.02, 8.82], "O88": [6.41, 0.77, 9.01], "O89": [6.9, 10.75, 3.74], "O90": [5.02, 6.96, 1.79], "O91": [0.49, 4.81, 1.18], "O92": [7.39, 11.21, 6.59], "O93": [6.25, 3.36, 8.94], "O94": [0.96, 7.85, 3.17], "O95": [6.31, 3.35, 0.64], "O96": [0.62, 10.74, 9.84], "O97": [3.12, 8.65, 2.15], "Si98": [3.58, 10.49, 6.85], "Si99": [-0.05, 9.46, 5.51], "Si100": [6.43, 7.64, 6.51], "Si101": [3.56, 7.09, 2.4], "Si102": [1.43, 10.06, -0.04], "Si103": [7.59, 4.28, 0.76], "Si104": [5.33, 2.02, 8.82], "Si105": [2.13, 4.52, 7.2], "Si106": [0.58, 0.71, 1.92], "Si107": [10.25, 4.82, 4.34], "Si108": [7.6, 2.24, 5.79], "Si109": [7.7, 0.53, 8.07], "Si110": [5.96, 7.61, 9.55], "Si111": [4.73, 3.16, 0.37], "Y112": [2.16, 4.86, 0.36]}}, "gap_in_hse06_ev": 5.57, "gap_in_r2scan_ev": 4.43, "levels": [{"charges": "+1/0", "above_valence_edge_in_hse06_ev": -0.06, "below_conduction_edge_in_hse06_ev": 5.63, "above_valence_edge_in_r2scan_ev": -0.36, "notes_on_hse06": ["Here it lies below the valence edge, so charge +1 is at best metastable.", "Here the spin changes on the atoms beside the Y, and hardly on the Y itself."]}, {"charges": "0/−1", "above_valence_edge_in_hse06_ev": 5.61, "below_conduction_edge_in_hse06_ev": -0.04, "above_valence_edge_in_r2scan_ev": 4.7, "notes_on_hse06": ["Here it lies above the conduction edge, so charge −1 is at best metastable.", "Here a carrier lies mainly on the film's atoms beyond the defect's first neighbours at charge −1, in a trap that the film has anyway or that the defect made."]}], "vertical_levels": [{"from_charge": "+1", "to_charge": "0", "above_valence_edge_in_hse06_ev": 3.02, "below_conduction_edge_in_hse06_ev": 2.55}], "states_in_hse06": [{"charge": "+1", "unpaired_electrons": 1, "carriers": "on or beside the defect", "formation_energy_in_r2scan_ev": -0.92, "correction_included_in_hse06_ev": 0.34, "bonds_of_the_added_Y": "O at 2.15, O at 2.20, O at 2.22, O at 2.26, O at 2.28, O at 2.37 Å", "atoms_with_most_spin": [{"atom": "O41", "spin": 0.93, "from_the_added_atom_angstrom": 2.3, "bonds": "Al at 1.80, Y at 2.28 Å"}], "other_minima": [{"uncorrected_energy_over_this_in_hse06_ev": -0.37, "unpaired_electrons": 1, "carriers": "some trapped elsewhere in the film"}, {"uncorrected_energy_over_this_in_hse06_ev": -0.31, "unpaired_electrons": 1, "carriers": "some trapped elsewhere in the film"}, {"uncorrected_energy_over_this_in_hse06_ev": 0.12, "unpaired_electrons": 1}], "unpaired_electrons_tried_in_either_method": [1], "starts": {"HSE06": 4, "r²SCAN": 9}, "largest_force_ev_per_angstrom": 0.029, "relaxed_positions_of_atoms_that_moved_over_0.15_angstrom": {"Al1": [3.75, 5.52, 9.5], "Al3": [1.53, 9.52, 2.81], "Al5": [1.43, 8.54, 7.57], "Al10": [3.63, 9.72, 9.63], "Al16": [0.91, 7.03, 10.0], "O29": [2.24, 5.94, 10.27], "O32": [4.47, 1.63, 10.05], "O34": [8.58, 1.51, 4.82], "O41": [3.8, 3.08, 2.18], "O42": [4.31, 1.72, 7.37], "O43": [2.77, 10.95, 3.03], "O47": [3.03, 9.06, 6.99], "O52": [5.15, 9.05, 9.88], "O59": [1.08, 2.87, 10.59], "O61": [3.4, 6.86, 4.15], "O63": [3.42, 4.82, 7.99], "O68": [4.14, 4.15, 10.55], "O72": [5.13, 6.49, 9.51], "O76": [1.95, 1.52, 2.06], "O78": [2.41, 6.25, 1.88], "O79": [3.92, 11.06, 8.39], "O81": [6.78, 8.01, 8.09], "O82": [2.07, 8.91, 9.3], "O83": [0.86, 8.07, 5.84], "O84": [0.63, 7.11, 8.22], "O86": [10.44, 3.35, 4.06], "O88": [6.36, 0.44, 8.74], "O92": [7.55, 11.23, 6.34], "O93": [6.27, 3.3, 9.1], "O95": [6.42, 3.2, 0.62], "O97": [3.15, 8.77, 2.26], "Si101": [3.56, 7.2, 2.52], "Si102": [1.55, 9.95, -0.26], "Si104": [4.84, 0.94, 8.64], "Si106": [0.64, 0.68, 1.75], "Si109": [7.73, 0.49, 7.89], "Si110": [6.04, 7.77, 9.5], "Si111": [5.57, 3.27, -0.76], "Y112": [2.61, 4.38, 0.74]}}, {"charge": "0", "unpaired_electrons": 0, "lowest_of_the_charges_tried_at_fermi_levels": "throughout the gap", "formation_energy_in_r2scan_ev": -1.28, "bonds_of_the_added_Y": "O at 2.14, O at 2.16, O at 2.21, O at 2.21, O at 2.30, O at 2.37 Å", "other_minima": [{"uncorrected_energy_over_this_in_hse06_ev": 1.12, "unpaired_electrons": 0}], "unpaired_electrons_tried_in_either_method": [0], "starts": {"HSE06": 2, "r²SCAN": 9}, "largest_force_ev_per_angstrom": 0.024, "relaxed_positions_of_atoms_that_moved_over_0.15_angstrom": {"Al1": [3.85, 5.43, 9.56], "Al16": [1.08, 7.15, 9.89], "O29": [2.3, 5.94, 10.26], "O32": [4.46, 1.77, 10.11], "O34": [8.64, 1.44, 4.85], "O41": [4.01, 2.86, 1.57], "O43": [2.76, 10.95, 3.05], "O59": [1.04, 2.87, 10.62], "O61": [3.38, 6.85, 4.16], "O68": [4.18, 4.25, 10.82], "O72": [5.32, 6.25, 9.39], "O76": [1.88, 1.55, 2.16], "O78": [2.38, 6.28, 1.91], "O88": [6.43, 0.67, 8.86], "O91": [0.37, 4.75, 1.32], "O95": [6.5, 3.1, 0.75], "O97": [3.14, 8.77, 2.3], "Si101": [3.55, 7.21, 2.53], "Si111": [4.98, 3.04, 0.26], "Y112": [2.49, 4.47, 0.73]}}, {"charge": "−1", "unpaired_electrons": 1, "carriers": "some trapped elsewhere in the film", "formation_energy_in_r2scan_ev": 3.42, "correction_included_in_hse06_ev": 0.1, "bonds_of_the_added_Y": "O at 2.14, O at 2.16, O at 2.21, O at 2.22, O at 2.31, O at 2.38 Å", "atoms_with_most_spin": [{"atom": "Al15", "spin": 0.56, "from_the_added_atom_angstrom": 4.7, "bonds": "O at 1.84, O at 1.85, O at 1.94, O at 2.29 Å"}, {"atom": "O69", "spin": 0.1, "from_the_added_atom_angstrom": 5.8, "bonds": "Si at 1.69, Al at 1.79, Al at 2.29 Å"}], "unpaired_electrons_tried_in_either_method": [1], "starts": {"HSE06": 2, "r²SCAN": 9}, "largest_force_ev_per_angstrom": 0.011, "relaxed_positions_of_atoms_that_moved_over_0.15_angstrom": {"Al1": [4.0, 5.41, 9.53], "Al2": [6.14, 11.33, 5.22], "Al4": [10.33, 5.6, 7.94], "Al7": [8.28, 5.25, 6.14], "Al15": [9.18, 6.7, -0.41], "Al16": [1.1, 7.02, 9.96], "Al27": [7.96, 3.84, 9.04], "O29": [2.48, 6.0, 10.24], "O31": [7.92, 4.77, 10.63], "O32": [4.53, 1.78, 10.11], "O34": [8.54, 1.48, 4.67], "O36": [7.32, 5.32, 1.95], "O37": [0.81, 4.25, 8.15], "O41": [4.02, 2.87, 1.54], "O43": [2.75, 10.9, 3.06], "O47": [2.87, 9.07, 6.76], "O50": [8.64, 4.97, 7.9], "O51": [10.39, 5.87, 9.79], "O52": [4.82, 8.63, 10.05], "O59": [1.07, 2.86, 10.61], "O60": [0.98, 8.43, 0.17], "O61": [3.36, 6.89, 4.19], "O64": [10.43, 1.35, 0.35], "O65": [7.73, 6.84, 6.21], "O68": [4.26, 4.26, 10.83], "O69": [7.2, 7.81, -0.06], "O72": [5.46, 6.21, 9.31], "O73": [8.04, 1.97, 7.2], "O76": [1.89, 1.47, 2.1], "O77": [8.95, 3.14, 1.21], "O78": [2.38, 6.25, 1.92], "O81": [6.59, 8.23, 8.14], "O82": [2.01, 8.83, 9.27], "O84": [0.65, 7.06, 8.21], "O86": [10.33, 3.38, 4.05], "O87": [8.97, -0.07, 8.66], "O88": [6.44, 0.66, 8.8], "O90": [4.98, 7.0, 1.96], "O91": [0.46, 4.63, 1.44], "O92": [7.39, 11.14, 6.36], "O93": [6.36, 3.25, 8.94], "O95": [6.56, 3.1, 0.76], "Si101": [3.53, 7.21, 2.55], "Si102": [1.5, 9.9, -0.25], "Si103": [7.71, 4.21, 0.91], "Si104": [5.43, 1.94, 8.73], "Si106": [0.61, 0.62, 1.77], "Si108": [7.56, 2.28, 5.64], "Si109": [7.73, 0.46, 7.85], "Si111": [5.04, 3.04, 0.27], "Y112": [2.53, 4.5, 0.67]}}], "notes_on_the_results": {"warnings": ["HSE06 often shares a hole between two O in silica, as at five of our six sites of Al there, where spin resonance finds it on one."]}}